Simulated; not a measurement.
{"formula": "MgNiB4", "space_group": "Cmmm", "property": "relaxed structure and formation energy", "method": {"name": "r²SCAN", "program": "dft", "known_error": "On alloys and other crystals with few anions or none in our tests, it missed measured formation enthalpies by 0.05 eV per atom and volumes by 1.5% on average. Its competing phases and elements may have used any of our builds. Put on one zero, their energies agreed within 0.13 meV per atom in nine of ten, but about one magnetic run in fifty ended in another state."}, "notes": ["A learned potential took the relaxation's first steps, and DFT finished it. No distortion of lower symmetry was looked for, except any that an order of spins or orbitals brings, so the crystal may be unstable against one.", "The hull is built from a list of measured and predicted phases of these elements, in the same method. Most of those were relaxed by a learned potential and then loosely by DFT, which in a few left the potential's cell as it was.", "In our tests the cohesive energies of 22 transition metals missed by 0.4 eV per atom on average, and a compound carries its elements' errors in proportion.", "The states at the Fermi level are averaged over about 0.1 eV.", "A label such as B1 counts that element's sites, in the structure's order.", "The formation energy is relative to hcp Mg, ferromagnetic fcc Ni and α-rhombohedral B.", "Our list of phases has no other structure of this formula, so none was compared."], "values": {"formation_energy_eV_per_atom": -0.174, "energy_above_hull_meV_per_atom": 69, "cohesive_energy_eV_per_atom": 5.36, "band_gap_eV": 0.0, "states_at_fermi_level_per_eV_per_atom": 0.3, "unenhanced_sommerfeld_coefficient_mJ_per_K2_per_mol_of_atoms": 0.7, "density_g_per_cm3": 4.05, "volume_Å3_per_atom": 8.62, "magnetic_order": "none", "dimensions_of_bonding": 3, "is_polar": false, "nearest_neighbours_Å": {"B–B": 1.7, "Ni–B": 2.13, "Mg–B": 2.48}, "neighbours": {"Mg": "14 B at 2.48 to 2.62 Å", "Ni": "10 B (2 at 2.13, 4 at 2.16 and 4 at 2.22 Å) and 1 Ni at 2.56 Å", "B1": "3 B (1 at 1.77 and 2 at 1.80 Å), 2 Ni at 2.13 Å and 4 Mg at 2.55 Å", "B2": "3 B (2 at 1.70 and 1 at 1.72 Å), 4 Ni at 2.22 Å and 2 Mg at 2.48 Å", "B3": "3 B (1 at 1.70, 1 at 1.73 and 1 at 1.80 Å), 2 Ni at 2.16 Å and 4 Mg (2 at 2.56 and 2 at 2.62 Å)"}, "shortest_distances_of_other_pairs_Å": {"Mg–Ni": 2.91, "Mg–Mg": 3.19}, "lowest_mixture_of_other_formulas": [{"formula": "MgB4", "space_group": "Pnma", "share_of_atoms": 0.37, "formation_energy_eV_per_atom": -0.174, "structure_is_from": "the Materials Project"}, {"formula": "MgNi3B2", "space_group": "P6_422", "share_of_atoms": 0.333, "formation_energy_eV_per_atom": -0.393, "structure_is_from": "the Materials Project"}, {"formula": "MgB7", "space_group": "Imma", "share_of_atoms": 0.296, "formation_energy_eV_per_atom": -0.16, "structure_is_from": "the Materials Project"}], "energy_above_that_mixture_meV_per_atom": 69}, "structure": {"cell": {"a": 7.144, "b": 9.081, "c": 3.189}, "sites": [["Mg", "4i", 0, 0.1968, 0], ["Ni", "4g", 0.3208, 0, 0], ["B", "4h", 0.1237, 0, 0.5], ["B", "4j", 0, 0.4054, 0.5], ["B", "8q", 0.2237, 0.3429, 0.5]], "relaxed_in": "r²SCAN", "before_relaxation": {"source": "a calculated one from the Alexandria database", "space_group": "Cmmm", "cell": {"a": 7.166, "b": 9.108, "c": 3.218}, "sites": [["Mg", "4i", 0, 0.1971, 0], ["Ni", "4g", 0.32, 0, 0], ["B", "4h", 0.1231, 0, 0.5], ["B", "4j", 0, 0.4054, 0.5], ["B", "8q", 0.2236, 0.3425, 0.5]]}}, "notes_on_the_results": {"notes": ["No lower state came from starting with parallel or opposed spins."]}, "run_times": {"relaxation_and_ground_state": ["The learned potential PET-OMat, first guess at the structure, which DFT may not use (12 atoms): 9 s on 4 vCPUs (AMD EPYC).", "r²SCAN single point, 9 runs (12 atoms): from 7 s (324 k-points, light settings) to 28 s (300 k-points, spin-polarised, light settings) on 4 vCPUs (Intel Xeon), summing to 2.6 min.", "r²SCAN single point, 4 runs (24 atoms, spin-polarised, light settings): from 6 s (162 k-points) to 8 s (150 k-points) on 16 vCPUs, summing to 29 s.", "r²SCAN relaxation, 2 runs (12 atoms): 5 s (384 k-points, 6 steps) and 13 s (882 k-points, 4 steps) on 16 vCPUs (AMD EPYC).", "r²SCAN single point with band energies (12 atoms, 432 k-points, bands at 347 k-points): 8 s on 16 vCPUs (AMD EPYC).", "Together these used 26 vCPU-minutes."]}}